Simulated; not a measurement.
{"formula": "C40H26Br2", "space_group": "C2", "property": "Bader charges", "method": {"name": "r²SCAN+rVV10, with Bader's analysis of the density", "program": "our DFT code", "known_error": "In our tests on over 100 crystals, our DFT code's and VASP's mean charges of an element differed by 0.01 e in the median, and by about 0.3 e at most, in perchlorates, where our DFT code's match a calculation with all the electrons."}, "notes": ["Sites are numbered by element in the order of the structure's list, and are given only where an element's atoms differ by 0.05 e or more.", "A Bader charge is not an oxidation state: in a salt it's usually smaller, and in an alloy it also counts how the atoms share the space.", "Our own script averages the atoms' charges, and gives any maximum of the density on a bond between two like atoms of a non-metal or metalloid to those atoms.", "The remaining notes are on the crystal's structure and ground state.", "In a crystal of molecules, the gap in r²SCAN+rVV10 was typically 35 to 45% narrower than by G₀W₀ in our tests."], "values": {"mean_charges_e": {"C": -0.03, "H": 0.06, "Br": -0.09}, "charges_of_unlike_sites_e": {"C1": -0.03, "C2": -0.02, "C3": -0.04, "C4": -0.01, "C5": -0.05, "C6": -0.04, "C7": -0.01, "C8": -0.02, "C9": -0.04, "C10": -0.04, "C11": -0.04, "C12": -0.01, "C13": -0.04, "C14": -0.04, "C15": -0.04, "C16": -0.04, "C17": 0.01, "C18": 0.01, "C19": -0.12, "C20": -0.04, "H1": 0.04, "H2": 0.04, "H3": 0.05, "H4": 0.04, "H5": 0.05, "H6": 0.04, "H7": 0.05, "H8": 0.05, "H9": 0.06, "H10": 0.07, "H11": 0.08, "H12": 0.09, "H13": 0.07}, "mean_basin_volumes_Å3": {"C": 10.8, "H": 6.8, "Br": 35.6}}, "structure": {"cell": {"a": 25.576, "b": 5.44, "c": 10.976, "beta": 110.98}, "sites": [["C", "4c", 0.021, -0.0004, 0.2383], ["C", "4c", 0.0268, 0.7795, 0.0429], ["C", "4c", 0.0351, 0.0241, 0.3721], ["C", "4c", 0.0408, 0.8018, 0.1859], ["C", "4c", 0.0692, 0.8495, 0.4564], ["C", "4c", 0.0758, 0.6303, 0.2714], ["C", "4c", 0.075, 0.7822, 0.9982], ["C", "4c", 0.08, 0.6132, 0.9066], ["C", "4c", 0.0894, 0.6526, 0.4053], ["C", "4c", 0.1151, 0.9693, 0.044], ["C", "4c", 0.123, 0.6391, 0.859], ["C", "4c", 0.1376, 0.4827, 0.7625], ["C", "4c", 0.1574, 1, 0.9943], ["C", "4c", 0.1608, 0.8364, 0.9], ["C", "4c", 0.188, 0.6126, 0.7528], ["C", "4c", 0.2001, 0.8242, 0.8317], ["C", "4c", 0.2212, 0.5486, 0.6821], ["C", "4c", 0.2235, 0.4202, 0.2389], ["C", "4c", 0.2346, 0.2035, 0.311], ["C", "4c", 0.2437, 0.9802, 0.8343], ["H", "4c", 0.0056, 0.1348, 0.8276], ["H", "4c", 0.0199, 0.1813, 0.4104], ["H", "4c", 0.0497, 0.4661, 0.8728], ["H", "4c", 0.0801, 0.8686, 0.5611], ["H", "4c", 0.092, 0.4763, 0.2329], ["H", "4c", 0.1032, 0.4731, 0.6679], ["H", "4c", 0.1166, 0.5167, 0.4693], ["H", "4c", 0.1116, 0.0962, 0.1169], ["H", "4c", 0.1468, 0.2924, 0.7958], ["H", "4c", 0.187, 0.1498, 0.0284], ["H", "4c", 0.1893, 0.5392, 0.238], ["H", "4c", 0.2138, 0.3827, 0.6239], ["H", "4c", 0.2471, 0.6462, 0.1071], ["Br", "4c", 0.1863, 0.1026, 0.3991]], "relaxed_in": "r²SCAN+rVV10", "starting_structure": "a measured one from the Crystallography Open Database"}, "ground_state": {"method": "r²SCAN+rVV10", "program": "our DFT code", "energy_above_hull_meV_per_atom": 168, "magnetic_order": "none"}, "notes_on_the_results": {"notes": ["The basins leave out 4% of the cell, where the density is under 0.001 electrons per bohr³."]}, "run_times": {"this_property": ["Our DFT code, r²SCAN+rVV10 single point with Bader charges (68 atoms, 60 k-points): 50 s on 16 vCPUs (AMD EPYC)."]}}